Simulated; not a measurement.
{"material": "amorphous Y₂O₃", "defect": "Cu in place of Y", "method": "These results are calculated by density functional theory, in the hybrid HSE06 unless a key names another functional. The film is modelled by 6 periodic cells, with no surface, which were chosen from 12 for a low energy and a wide gap. First the learned potential PET-MAD-S 1.6 quenched them from the melt at about 600 K/ps, with springs to keep hot anions from pairing. r²SCAN then aged each by keeping whichever of over 100 local disturbances lowered it, and r²SCAN+rVV10 relaxed it to zero stress. Plain r²SCAN then relaxed its atoms once more. Each site is a random Y atom of a cell. The film only relaxes about the defect, and isn't melted or annealed with it, so an impurity that was there during growth may be bonded otherwise. Our plane-wave PAW DFT code relaxed each charge at fixed volume and spin, first in r²SCAN (500 eV) from distorted starts and from the neighbouring charges' structures, and then in HSE06 (450 eV) from the best of those, at the k-point (¼, ¼, ¼), with Γ too for the band edges. Spin–orbit coupling and zero-point motion are left out. Charged cells have Kumagai and Oba's correction, and vertical levels that of Gake et al., both in our own code, with the film's dielectric constants from perturbation theory in r²SCAN, at Γ in one to three of its cells.", "known_error": "In our tests, mostly on vacancies, H and main-group guests in oxides and nitrides, a site's thermodynamic level in HSE06 moved by 0.05 eV in VASP at the same structures (root mean square), by 0.2 in a cell four times as large, and by 0.2 with 60% more starts, which moved a mean of six sites by 0.1. Most hardly moved, and a few by 1 eV or more. Those starts moved HSE06's vertical levels by 0.4 eV, and formation energies in both HSE06 and r²SCAN by 0.2, apart from two sites in Si₃N₄. Where we compared them, HSE06's gaps of such cells lay from about 1.5 eV under measured ones (SiO₂ and AlN) to about 1 over (Nb₂O₅), so whether a level near an edge is in a real film's gap isn't settled.", "check_against_measurements": "In HSE06, eleven vertical levels in amorphous oxides were 0.9 eV from measured absorption, photoemission and detrapping energies (root mean square), which misses our bar of 0.6, though an absorption also has the attraction that these leave out. The error in a change was 1.2 eV, against 2.1 for predicting none. HSE06's thermodynamic levels in two silicate glasses failed against redox potentials in melts: under 80% of pairs were in order, and changes were worse than predicting none. A melt compensates each charge and these cells don't, and the errors follow the defect's charge, by about 1 eV for each unit.", "definitions": "A level is the Fermi level at which two relaxed charges are equal in energy, whatever barrier lies between them. A vertical level keeps the atoms of its first charge, and has no attraction between electron and hole. Each method's edges are its own highest filled and lowest empty levels of the same cell with nothing added. They can be tail states, and they and the film's own traps can lie on the miscoordinated atoms that a fast quench leaves. U is the level at which a charge gains an electron less that at which it loses one. It is given only at sites where every carrier is on or beside the defect, and the spin on the Cu changes in both steps with no bond between anions made or broken, so its mean needn't be the difference of the mean levels. A carrier counts as spread if under about half of it lies in a sphere of 15 atoms' volume. So small a cell can't hold a shallow, hydrogen-like state. A state with no unpaired electron is spin-restricted. Each method has its own state of each charge, which is the lowest that it found, except that one with a spread carrier has to be 0.7 eV lower to count, and one with a carrier trapped elsewhere 0.5 eV. Charges that weren't tried can be lower, as the film itself can trap further carriers. A bond is any contact within 0.45 Å of the covalent radii's sum that no third atom bridges at over 80°. Formation energies have the Fermi level at the method's own valence edge, and exchange atoms with fcc Cu and hcp Y. They leave out what the glass itself gained, where undoing the defect shows a gain. If the Cu held all the change, its formal valence would be the charge plus 3. An atom's spin or share is that in its Voronoi cell.", "charges_tried": ["+1", "0", "−1", "−2"], "site": "4 of 6", "place_angstrom": [6.73, 6.69, 10.93], "bonds_of_the_Y_that_was_there_in_r2scan": "O at 2.12, O at 2.18, O at 2.22, O at 2.29, O at 2.36, O at 2.37 Å", "the_host_cells_atoms_by_number_of_bonds_in_r2scan": {"O": {"3": 7, "4": 48, "5": 8}, "Y": {"5": 6, "6": 29, "7": 7}}, "structure_before_relaxing_made_from_the_r2scan_host": {"lattice_angstrom": [[11.594, -0.158, -0.03], [-0.158, 11.712, -0.091], [-0.03, -0.091, 11.628]], "positions_angstrom": {"O1": [4.39, 6.68, 3.9], "O2": [10.88, 5.79, 2.07], "O3": [1.93, 5.05, 7.48], "O4": [9.68, 0.1, 11.37], "O5": [0.72, 8.98, 9.62], "O6": [5.37, 1.79, 9.56], "O7": [0.29, 10.9, 3.52], "O8": [0.18, 8.76, 1.19], "O9": [7.73, 2.77, 11.01], "O10": [10.01, 2.57, 5.03], "O11": [1.14, 5.57, 4.32], "O12": [6.66, 1.87, 1.87], "O13": [0.48, 2.6, 2.66], "O14": [7.68, 0.02, 6.76], "O15": [8.54, 6.79, 9.41], "O16": [3.58, 3.66, 2.06], "O17": [2.38, 5.71, 10.26], "O18": [1.54, 11.53, 9.18], "O19": [6.56, 8.72, 9.88], "O20": [8.72, 8.84, 0.97], "O21": [1.76, 1.7, 5.58], "O22": [1.97, 10.77, 6.44], "O23": [4.76, 10.24, 6.23], "O24": [10.82, 11.15, 5.95], "O25": [6.28, 10.77, 0.53], "O26": [9.21, 3.2, 2.23], "O27": [9.63, 9.56, 9.36], "O28": [0.84, 0.33, 0.73], "O29": [6.23, 0.5, 4.26], "O30": [7.48, 0.05, 9.66], "O31": [5.68, 4.64, 11.5], "O32": [7.42, 6.74, 3.65], "O33": [5.56, 7.8, 0.81], "O34": [5.82, 6.02, 9.13], "O35": [4.19, 10.88, 9.27], "O36": [10.77, 8.25, 3.87], "O37": [3.43, 8.11, 9.63], "O38": [5.31, 9.52, 3.33], "O39": [3.22, 0.29, 3.03], "O40": [2.27, 8.83, 3.68], "O41": [8.28, 9.53, 3.79], "O42": [7.39, 3.72, 4.83], "O43": [11.19, 6.35, 10.61], "O44": [7.76, 6.03, 6.47], "O45": [10.81, 8.04, 6.69], "O46": [4.17, 4.03, 8.59], "O47": [10.67, 3.0, 10.52], "O48": [2.32, 2.97, 11.19], "O49": [10.62, 0.36, 8.65], "O50": [9.75, 0.49, 2.88], "O51": [7.94, 8.93, 6.53], "O52": [10.19, 5.5, 5.2], "O53": [8.29, 3.45, 8.44], "O54": [8.42, 5.64, 0.22], "O55": [2.51, 6.45, 1.53], "O56": [10.79, 5.18, 8.13], "O57": [5.07, 7.06, 6.66], "O58": [4.27, 4.22, 5.29], "O59": [1.73, 2.42, 8.47], "O60": [4.15, 0.89, 0.37], "O61": [2.11, 7.94, 6.68], "O62": [3.02, 9.3, 0.65], "O63": [4.23, 1.31, 7.05], "Y64": [3.68, 6.21, 8.37], "Y65": [5.33, 0.02, 2.38], "Y66": [9.11, 1.6, 9.6], "Y67": [3.55, 0.23, 5.35], "Y68": [3.92, 8.02, 2.21], "Y69": [0.77, 7.26, 2.89], "Y70": [1.0, 4.16, 9.49], "Y71": [9.22, 10.59, 7.34], "Y72": [4.72, 9.48, 10.86], "Y73": [3.13, 3.23, 6.86], "Y74": [3.54, 4.79, 0.21], "Y75": [6.14, 3.82, 9.36], "Y76": [6.92, 7.51, 7.88], "Y77": [3.85, 8.34, 5.41], "Y78": [7.03, 8.42, 2.4], "Y79": [6.1, 5.54, 5.08], "Y80": [0.47, 6.19, 6.41], "Y81": [2.49, 9.68, 8.36], "Y82": [11.37, 10.82, 10.29], "Y83": [10.52, 1.73, 1.11], "Y84": [9.99, 10.01, 2.58], "Y85": [9.45, 4.77, 9.9], "Y86": [1.67, 7.62, 11.09], "Y87": [0.85, 0.73, 7.45], "Y88": [3.23, 1.34, 9.87], "Y89": [10.04, 7.06, 0.66], "Y90": [11.47, 1.03, 4.34], "Y91": [8.06, 10.09, 10.83], "Y92": [10.78, 4.19, 3.5], "Y93": [8.01, 1.88, 3.8], "Y94": [0.48, 9.55, 5.36], "Y95": [1.67, 10.49, 1.93], "Y96": [2.44, 1.93, 1.51], "Y97": [6.29, 1.05, 11.37], "Y98": [8.94, 4.13, 6.38], "Y99": [6.71, 10.37, 5.14], "Y100": [7.39, 3.91, 1.21], "Y101": [3.11, 4.91, 3.69], "Y102": [10.52, 7.62, 8.84], "Y103": [9.03, 7.47, 5.1], "Y104": [5.82, 0.15, 8.03], "Cu105": [6.73, 6.69, 10.93]}}, "gap_in_hse06_ev": 5.15, "gap_in_r2scan_ev": 4.18, "levels": [{"charges": "+1/0", "above_valence_edge_in_hse06_ev": 1.82, "below_conduction_edge_in_hse06_ev": 3.33, "above_valence_edge_in_r2scan_ev": 0.53, "notes_on_hse06": ["Here the spin changes on the atoms beside the Cu, and hardly on the Cu itself."]}, {"charges": "0/−1", "above_valence_edge_in_hse06_ev": 1.29, "below_conduction_edge_in_hse06_ev": 3.86, "above_valence_edge_in_r2scan_ev": 0.82, "notes_on_hse06": ["Here the spin changes on the atoms beside the Cu, and hardly on the Cu itself."]}, {"charges": "−1/−2", "above_valence_edge_in_hse06_ev": 2.93, "below_conduction_edge_in_hse06_ev": 2.22, "above_valence_edge_in_r2scan_ev": 2.21}, {"charges": "+1/−1", "above_valence_edge_in_hse06_ev": 1.56, "below_conduction_edge_in_hse06_ev": 3.59, "above_valence_edge_in_r2scan_ev": 0.67}], "vertical_levels": [{"from_charge": "+1", "to_charge": "0", "above_valence_edge_in_hse06_ev": 4.29, "below_conduction_edge_in_hse06_ev": 0.86}, {"from_charge": "0", "to_charge": "+1", "above_valence_edge_in_hse06_ev": -0.25, "below_conduction_edge_in_hse06_ev": 5.4, "notes_on_hse06": ["Here it lies within the valence band."]}, {"from_charge": "0", "to_charge": "−1", "above_valence_edge_in_hse06_ev": 2.87, "below_conduction_edge_in_hse06_ev": 2.28}, {"from_charge": "−1", "to_charge": "0", "above_valence_edge_in_hse06_ev": -0.06, "below_conduction_edge_in_hse06_ev": 5.21, "notes_on_hse06": ["Here it lies within the valence band."]}, {"from_charge": "−1", "to_charge": "−2", "above_valence_edge_in_hse06_ev": 4.56, "below_conduction_edge_in_hse06_ev": 0.59}, {"from_charge": "−2", "to_charge": "−1", "above_valence_edge_in_hse06_ev": 1.17, "below_conduction_edge_in_hse06_ev": 3.98}], "states_in_hse06": [{"charge": "+1", "unpaired_electrons": 1, "carriers": "on or beside the defect", "lowest_of_the_charges_tried_at_fermi_levels": "below 1.56 eV", "formation_energy_in_r2scan_ev": 7.53, "correction_included_in_hse06_ev": -0.01, "bonds_of_the_added_Cu": "O at 1.95, O at 1.96, O at 2.01, O at 2.10 Å", "new_bonds_between_anions": ["O34–O46 at 1.48 Å"], "atoms_with_most_spin": [{"atom": "Cu105", "spin": 0.67}, {"atom": "O15", "spin": 0.11, "from_the_added_atom_angstrom": 2.0, "bonds": "Cu at 2.01, Y at 2.27, Y at 2.29, Y at 2.31 Å"}], "other_minima": [{"uncorrected_energy_over_this_in_hse06_ev": 0.94, "unpaired_electrons": 1}, {"uncorrected_energy_over_this_in_hse06_ev": 1.02, "unpaired_electrons": 3, "carriers": "some trapped elsewhere in the film"}, {"uncorrected_energy_over_this_in_hse06_ev": 1.21, "unpaired_electrons": 1}, {"uncorrected_energy_over_this_in_hse06_ev": 1.27, "unpaired_electrons": 3, "carriers": "some trapped elsewhere in the film"}, {"uncorrected_energy_over_this_in_hse06_ev": 1.31, "unpaired_electrons": 1, "carriers": "some trapped elsewhere in the film"}, {"uncorrected_energy_over_this_in_hse06_ev": 1.44, "unpaired_electrons": 3, "carriers": "some trapped elsewhere in the film"}], "unpaired_electrons_tried_in_either_method": [1, 3], "starts": {"HSE06": 8, "r²SCAN": 26}, "largest_force_ev_per_angstrom": 0.033, "relaxed_positions_of_atoms_that_moved_over_0.15_angstrom": {"O6": [5.24, 1.92, 9.46], "O20": [8.79, 8.98, 1.02], "O29": [6.42, 0.4, 4.14], "O31": [5.56, 4.17, 11.47], "O33": [5.72, 7.68, 0.68], "O34": [5.51, 5.73, 8.88], "O38": [5.39, 9.44, 3.22], "O46": [5.06, 4.73, 7.88], "O54": [8.27, 5.83, 0.22], "O59": [1.95, 2.39, 8.49], "O61": [2.24, 7.85, 6.76], "O63": [4.39, 1.37, 6.82], "Y64": [3.47, 6.42, 8.17], "Y68": [4.03, 7.96, 2.11], "Y75": [6.34, 3.77, 9.47], "Y78": [7.11, 8.27, 2.37], "Y88": [3.18, 1.22, 10.02], "Cu105": [7.17, 7.09, 10.91]}}, {"charge": "0", "unpaired_electrons": 2, "carriers": "on or beside the defect", "formation_energy_in_r2scan_ev": 8.05, "bonds_of_the_added_Cu": "O at 1.96, O at 1.98, O at 2.03, O at 2.09, O at 2.32 Å", "atoms_with_most_spin": [{"atom": "Cu105", "spin": 0.73}, {"atom": "O34", "spin": 0.6, "from_the_added_atom_angstrom": 2.3, "bonds": "Y at 2.27, Cu at 2.32, Y at 2.35, Y at 2.36 Å"}, {"atom": "O46", "spin": 0.29, "from_the_added_atom_angstrom": 4.5, "bonds": "Y at 2.14, Y at 2.21, Y at 2.23 Å"}, {"atom": "O15", "spin": 0.12, "from_the_added_atom_angstrom": 2.0, "bonds": "Cu at 2.03, Y at 2.26, Y at 2.27, Y at 2.29 Å"}], "other_minima": [{"uncorrected_energy_over_this_in_hse06_ev": 0.19, "unpaired_electrons": 0}, {"uncorrected_energy_over_this_in_hse06_ev": 0.32, "unpaired_electrons": 0}], "unpaired_electrons_tried_in_either_method": [0, 2], "starts": {"HSE06": 3, "r²SCAN": 25}, "largest_force_ev_per_angstrom": 0.03, "relaxed_positions_of_atoms_that_moved_over_0.15_angstrom": {"O6": [5.25, 1.89, 9.45], "O9": [7.88, 2.86, 11.0], "O20": [8.8, 8.99, 1.01], "O23": [4.73, 10.22, 6.06], "O25": [6.23, 10.87, 0.39], "O29": [6.43, 0.4, 4.12], "O31": [5.53, 4.01, 11.5], "O33": [5.71, 7.67, 0.66], "O34": [5.67, 6.05, 9.31], "O38": [5.42, 9.45, 3.16], "O46": [4.71, 4.43, 8.03], "O54": [8.23, 5.85, 0.2], "O58": [4.24, 4.17, 5.14], "O59": [1.95, 2.39, 8.47], "O61": [2.22, 7.85, 6.77], "O63": [4.39, 1.32, 6.81], "Y64": [3.57, 6.33, 8.27], "Y68": [4.03, 7.97, 2.12], "Y73": [3.31, 3.22, 6.82], "Y78": [7.12, 8.27, 2.34], "Y88": [3.19, 1.22, 10.0], "Y97": [6.23, 1.24, 11.34], "Cu105": [7.1, 7.07, 10.85]}}, {"charge": "−1", "unpaired_electrons": 1, "carriers": "on or beside the defect", "lowest_of_the_charges_tried_at_fermi_levels": "above 1.56 eV and below 2.93 eV", "formation_energy_in_r2scan_ev": 8.88, "correction_included_in_hse06_ev": 0.16, "bonds_of_the_added_Cu": "O at 1.93, O at 1.93, O at 2.01, O at 2.11 Å", "atoms_with_most_spin": [{"atom": "Cu105", "spin": 0.71}], "other_minima": [{"uncorrected_energy_over_this_in_hse06_ev": 0.09, "unpaired_electrons": 1}], "unpaired_electrons_tried_in_either_method": [1], "starts": {"HSE06": 4, "r²SCAN": 22}, "largest_force_ev_per_angstrom": 0.023, "relaxed_positions_of_atoms_that_moved_over_0.15_angstrom": {"O2": [10.74, 5.85, 2.02], "O6": [5.27, 1.96, 9.44], "O9": [8.35, 2.8, 11.44], "O13": [0.3, 2.58, 2.59], "O15": [8.59, 6.75, 9.93], "O17": [2.54, 5.65, 10.22], "O19": [6.61, 9.09, 9.66], "O20": [8.74, 9.02, 1.04], "O23": [4.72, 10.19, 6.08], "O25": [6.21, 10.97, 0.37], "O26": [9.06, 3.3, 2.52], "O28": [1.1, 0.24, 0.6], "O30": [7.49, 0.34, 9.72], "O31": [5.73, 3.91, 11.44], "O32": [7.33, 6.59, 3.99], "O33": [5.54, 7.64, 0.69], "O34": [5.76, 6.17, 9.55], "O38": [5.43, 9.41, 3.16], "O41": [8.23, 9.27, 3.84], "O42": [7.33, 3.62, 5.19], "O44": [7.8, 5.97, 6.8], "O45": [10.94, 8.02, 6.76], "O46": [4.83, 4.46, 7.69], "O47": [10.91, 3.07, 10.32], "O50": [9.6, 0.51, 2.97], "O51": [8.01, 8.87, 6.66], "O53": [8.34, 3.47, 8.61], "O54": [7.92, 6.2, 0.96], "O57": [5.16, 7.19, 6.79], "O58": [4.21, 4.09, 5.03], "O59": [2.02, 2.36, 8.45], "O60": [4.19, 1.03, 0.41], "O61": [2.26, 7.79, 6.82], "O63": [4.4, 1.29, 6.83], "Y66": [9.25, 1.64, 9.7], "Y70": [1.19, 4.06, 9.49], "Y73": [3.32, 3.19, 6.76], "Y74": [3.7, 4.74, 0.19], "Y75": [6.19, 3.99, 9.2], "Y76": [6.94, 7.53, 8.14], "Y78": [7.12, 7.99, 2.37], "Y79": [6.0, 5.42, 5.42], "Y83": [10.14, 1.83, 1.25], "Y84": [9.87, 10.0, 2.69], "Y85": [9.65, 4.76, 9.87], "Y88": [3.22, 1.18, 9.99], "Y89": [9.91, 7.18, 0.55], "Y91": [8.01, 10.24, 10.87], "Y93": [7.88, 1.91, 3.97], "Y97": [6.25, 1.41, 11.38], "Y100": [7.39, 4.05, 1.35], "Y103": [8.98, 7.42, 5.24], "Cu105": [6.82, 6.66, 11.08]}}, {"charge": "−2", "unpaired_electrons": 0, "carriers": "on or beside the defect", "lowest_of_the_charges_tried_at_fermi_levels": "above 2.93 eV", "formation_energy_in_r2scan_ev": 11.09, "correction_included_in_hse06_ev": 0.55, "bonds_of_the_added_Cu": "O at 1.82, O at 1.84 Å", "unpaired_electrons_tried_in_either_method": [0, 2], "starts": {"HSE06": 2, "r²SCAN": 20}, "largest_force_ev_per_angstrom": 0.033, "relaxed_positions_of_atoms_that_moved_over_0.15_angstrom": {"O15": [8.73, 6.84, 9.23], "O19": [6.56, 9.13, 9.52], "O29": [6.36, 0.43, 4.17], "O31": [5.52, 4.11, 11.55], "O34": [5.85, 6.04, 9.28], "O46": [4.37, 4.1, 8.36], "O63": [4.33, 1.26, 6.92], "Y76": [7.0, 7.48, 8.06], "Cu105": [5.89, 6.62, 11.02]}}]}